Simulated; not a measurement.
{"formula": "NaSb(PO4)2", "space_group": "C2/m", "property": "electric field gradients and quadrupole couplings", "method": {"name": "r²SCAN", "program": "dft", "known_error": "In our tests on 74 crystals, 83 quadrupole couplings of various elements lay typically 10% from the measured ones, and within 25% four times in five, though small ones can be far off."}, "notes": ["The gradients are for atoms at rest. Vzz is the tensor's principal value of largest size. A coupling is the size of eQVzz/h, for the isotope's tabulated quadrupole moment Q (Stone, IAEA, INDC(NDS)-0833, 2021). A site's number counts its element's sites in the structure's order.", "Spin–orbit coupling is left out, which can move the gradients at and beside Sb. In our tests it moved some heavy elements' by next to nothing, and Bi's in Bi₂Se₃ by over half.", "The remaining notes are on the crystal's structure and ground state.", "The gap in r²SCAN is typically 20 to 30% too narrow, by our tests."], "values": {"sites": {"Na": {"Vzz_1e21_V_per_m2": -1.97, "asymmetry": 0.22, "isotope": "23Na", "quadrupole_coupling_size_MHz": 4.94, "highest_NQR_line_MHz": 2.49}, "Sb": {"Vzz_1e21_V_per_m2": 3.77, "asymmetry": 0.07, "Vzz_axis": "at 88° to its shortest bond (to O)", "isotope": "121Sb", "quadrupole_coupling_size_MHz": 49.5, "highest_NQR_line_MHz": 14.8}, "P": {"Vzz_1e21_V_per_m2": -5.82, "asymmetry": 0.16}, "O1": {"Vzz_1e21_V_per_m2": 13.2, "asymmetry": 0.48, "isotope": "17O", "quadrupole_coupling_size_MHz": 8.17, "highest_NQR_line_MHz": 2.35}, "O2": {"Vzz_1e21_V_per_m2": 7.46, "asymmetry": 0.33, "isotope": "17O", "quadrupole_coupling_size_MHz": 4.62, "highest_NQR_line_MHz": 1.36}, "O3": {"Vzz_1e21_V_per_m2": 12.8, "asymmetry": 0.46, "isotope": "17O", "quadrupole_coupling_size_MHz": 7.92, "highest_NQR_line_MHz": 2.29}}}, "structure": {"cell": {"a": 8.009, "b": 5.22, "c": 7.369, "beta": 89.99}, "sites": [["Na", "2a", 0, 0, 0], ["Sb", "2c", 0, 0, 0.5], ["P", "4i", 0.3543, 0, 0.2824], ["O", "4i", 0.2395, 0, 0.4534], ["O", "4i", 0.2733, 0, 0.1038], ["O", "8j", 0.0297, 0.259, 0.693]], "relaxed_in": "r²SCAN", "starting_structure": "a calculated one, made by putting other elements into a structure from the Materials Project or the Crystallography Open Database and relaxing it with the learned potential PET-OMat"}, "ground_state": {"method": "r²SCAN", "program": "dft", "energy_above_hull_meV_per_atom": 9, "magnetic_order": "none"}, "notes_on_the_results": {"notes": ["By Löwdin's projections, Sb's p orbital along the axis of Vzz holds 0.55 electrons, and the two across it 0.56 each on average. These counts move charge from anions to cations, so they compare only between sites with like neighbours, and to about 0.03 electron. In our tests an imbalance of under 0.2 electron followed the gradient poorly."]}, "run_times": {"this_property": ["r²SCAN single point with electric field gradients (12 atoms, 256 k-points): 9 s on 4 vCPUs (Intel Xeon).", "r²SCAN single point (12 atoms, 256 k-points): 17 s on 4 vCPUs (Intel Xeon).", "Together these used 1.7 vCPU-minutes."]}}